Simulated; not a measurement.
{"material": "amorphous Sc₁O₁.₂₉N₀.₁₄ on 4H-SiC", "family": "amorphous insulators on GaN and silicon carbide", "design": {"channel": "4H-SiC", "host": "Sc", "guest": null, "share": 0.4, "nitrogen": 0.1}, "what": "one periodic stack of amorphous Sc₁O₁.₂₉N₀.₁₄ and 4H-SiC(0001), with two interfaces", "formula": "Sc41C120H24N7O63Si120", "method": "Quenched from the melt with the learned potential PET-MAD, and partly relaxed in r²SCAN with the channel's inner planes held. The barriers use this stack's line-up, HSE06 edges for the channel, and dielectric-dependent PBE0 edges for the vibrating glass. The channel is two mirrored halves, whose backs are capped with hydrogen and face each other across a gap.", "check_against_measurements": {"summary": "Barriers for holes were compared with 18 photoemission values from three groups, mostly of simple oxides on GaN. A change of insulator within one group's values was 0.63 eV off, against 1.03 eV for predicting no change, but among the metal oxides alone it was hardly better than predicting no change. Barriers for electrons failed the same check (1.6 eV off, no better than no change), and oxynitrides, the interface's own dipole and the other properties are unchecked.", "properties": {"barrier for holes": {"bar": "missed, with an error in a change of 0.63 eV, where 0.5 was allowed and predicting no change gives 1.03", "least_change_taken_as_resolved": "0.65 eV"}}, "failed": {"barrier for electrons": "an error in a change of 1.63 eV, against a bar of 0.50 and 1.60 for predicting no change"}}, "known_limit": "Against 12 measured cases on GaN and SiC, ten of this method's conduction edges were within about 0.8 eV, as often high as low. MgO's was about 3 eV too low, and that of an oxide of Al and Ti 1.5 eV too high. So a change in the barrier for electrons between insulators was no better than predicting none.", "caveats": ["By our own rule, a cell is partly crystallised if its cations' strongest Bragg peak is over half a perfect crystal's. Glassy ones have 0.15 to 0.4 of it, and some lie between.", "The hybrid's gaps of these glasses can miss those of real films by about 2 eV either way. Silica's is 9.9 eV against a measured 8.9 (Afanas'ev and Stesmans, 2000), and MgO's barriers on GaN are 2.3 eV for holes and 0.1 for electrons, against a measured 1.2 and 2.8 (Supardan and colleagues, 2019)."], "quench_ps": 13.8, "partly_crystallised": false, "strongest_bragg_peak_of_the_cations": 0.37, "barriers_ev": {"electrons": 0.643, "holes": 1.276}, "r2scan_gap_at_one_k_point_ev": 2.924, "largest_force_left_ev_angstrom": 0.041, "structure_from_learned_potential": {"lattice_angstrom": [[9.228, 5.328, 0.0], [-9.228, 5.328, 0.0], [0.0, 0.0, 43.777]], "sites_fractional": [["Si", 0.003, 0.5057, 0.6257], ["Si", 0.1669, 0.8377, 0.6266], ["Si", 0.0012, 0.0029, 0.6264], ["Si", 0.1663, 0.3349, 0.6264], ["Si", 0.3329, 0.6704, 0.6253], ["Si", 0.3338, 0.1717, 0.6267], ["Si", 0.4998, 0.5036, 0.6263], ["Si", 0.6655, 0.836, 0.6264], ["Si", 0.5025, 0.0073, 0.6263], ["Si", 0.6684, 0.3385, 0.6269], ["Si", 0.8329, 0.67, 0.6261], ["Si", 0.8339, 0.1717, 0.6259], ["C", 0.1678, 0.6713, 0.6112], ["C", 0.3349, 0.0054, 0.6121], ["C", 0.1671, 0.1691, 0.612], ["C", 0.3328, 0.5019, 0.612], ["C", 0.5007, 0.8382, 0.6121], ["C", 0.501, 0.3373, 0.6125], ["C", 0.6652, 0.6696, 0.6119], ["C", 0.8334, 0.0032, 0.6127], ["C", 0.6688, 0.1721, 0.6118], ["C", 0.8342, 0.503, 0.6121], ["C", 1.0, 0.837, 0.6115], ["C", 0.0007, 0.3362, 0.6118], ["Si", 0.1667, 0.6675, 0.5684], ["Si", 0.3335, 0.001, 0.5688], ["Si", 0.1667, 0.1667, 0.5687], ["Si", 0.3331, 0.5001, 0.5686], ["Si", 0.5001, 0.8343, 0.5686], ["Si", 0.5002, 0.3339, 0.5688], ["Si", 0.6662, 0.6672, 0.5686], ["Si", 0.8333, 0.0003, 0.5688], ["Si", 0.667, 0.1678, 0.5686], ["Si", 0.8334, 0.5004, 0.5687], ["Si", 0.0001, 0.8341, 0.5687], ["Si", 0.0001, 0.3337, 0.5685], ["C", 0.1667, 0.5, 0.5542], ["C", 0.3333, 0.8333, 0.5542], ["C", 0.1667, 1.0, 0.5542], ["C", 0.3333, 0.3333, 0.5542], ["C", 0.5, 0.6667, 0.5542], ["C", 0.5, 0.1667, 0.5542], ["C", 0.6667, 0.5, 0.5542], ["C", 0.8333, 0.8333, 0.5542], ["C", 0.6667, 1.0, 0.5542], ["C", 0.8333, 0.3333, 0.5542], ["C", 0.0, 0.6667, 0.5542], ["C", 0.0, 0.1667, 0.5542], ["Si", 0.1667, 0.5, 0.511], ["Si", 0.3333, 0.8333, 0.511], ["Si", 0.1667, 1.0, 0.511], ["Si", 0.3333, 0.3333, 0.511], ["Si", 0.5, 0.6667, 0.511], ["Si", 0.5, 0.1667, 0.511], ["Si", 0.6667, 0.5, 0.511], ["Si", 0.8333, 0.8333, 0.511], ["Si", 0.6667, 1.0, 0.511], ["Si", 0.8333, 0.3333, 0.511], ["Si", 0.0, 0.6667, 0.511], ["Si", 0.0, 0.1667, 0.511], ["C", 0.1667, 0.6667, 0.4966], ["C", 0.3333, 0.0, 0.4966], ["C", 0.1667, 0.1667, 0.4966], ["C", 0.3333, 0.5, 0.4966], ["C", 0.5, 0.8333, 0.4966], ["C", 0.5, 0.3333, 0.4966], ["C", 0.6667, 0.6667, 0.4966], ["C", 0.8333, 0.0, 0.4966], ["C", 0.6667, 0.1667, 0.4966], ["C", 0.8333, 0.5, 0.4966], ["C", 0.0, 0.8333, 0.4966], ["C", 0.0, 0.3333, 0.4966], ["Si", 0.1667, 0.6667, 0.4534], ["Si", 0.3333, 0.0, 0.4534], ["Si", 0.1667, 0.1667, 0.4534], ["Si", 0.3333, 0.5, 0.4534], ["Si", 0.5, 0.8333, 0.4534], ["Si", 0.5, 0.3333, 0.4534], ["Si", 0.6667, 0.6667, 0.4534], ["Si", 0.8333, 0.0, 0.4534], ["Si", 0.6667, 0.1667, 0.4534], ["Si", 0.8333, 0.5, 0.4534], ["Si", 0.0, 0.8333, 0.4534], ["Si", 0.0, 0.3333, 0.4534], ["C", 1.0, 0.5, 0.4392], ["C", 0.1667, 0.8333, 0.4392], ["C", 0.0, 0.0, 0.4392], ["C", 0.1667, 0.3333, 0.4392], ["C", 0.3333, 0.6667, 0.4392], ["C", 0.3333, 0.1667, 0.4392], ["C", 0.5, 0.5, 0.4392], ["C", 0.6667, 0.8333, 0.4392], ["C", 0.5, 1.0, 0.4392], ["C", 0.6667, 0.3333, 0.4392], ["C", 0.8333, 0.6667, 0.4392], ["C", 0.8333, 0.1667, 0.4392], ["Si", 1.0, 0.5, 0.3959], ["Si", 0.1667, 0.8333, 0.3959], ["Si", 0.0, 0.0, 0.3959], ["Si", 0.1667, 0.3333, 0.3959], ["Si", 0.3333, 0.6667, 0.3959], ["Si", 0.3333, 0.1667, 0.3959], ["Si", 0.5, 0.5, 0.3959], ["Si", 0.6667, 0.8333, 0.3959], ["Si", 0.5, 1.0, 0.3959], ["Si", 0.6667, 0.3333, 0.3959], ["Si", 0.8333, 0.6667, 0.3959], ["Si", 0.8333, 0.1667, 0.3959], ["C", 0.1667, 0.6667, 0.3815], ["C", 0.3333, 0.0, 0.3815], ["C", 0.1667, 0.1667, 0.3815], ["C", 0.3333, 0.5, 0.3815], ["C", 0.5, 0.8333, 0.3815], ["C", 0.5, 0.3333, 0.3815], ["C", 0.6667, 0.6667, 0.3815], ["C", 0.8333, 0.0, 0.3815], ["C", 0.6667, 0.1667, 0.3815], ["C", 0.8333, 0.5, 0.3815], ["C", 0.0, 0.8333, 0.3815], ["C", 0.0, 0.3333, 0.3815], ["H", 0.1667, 0.6667, 0.3571], ["H", 0.3333, 0.0, 0.3571], ["H", 0.1667, 0.1667, 0.3571], ["H", 0.3333, 0.5, 0.3571], ["H", 0.5, 0.8333, 0.3571], ["H", 0.5, 0.3333, 0.3571], ["H", 0.6667, 0.6667, 0.3571], ["H", 0.8333, 0.0, 0.3571], ["H", 0.6667, 0.1667, 0.3571], ["H", 0.8333, 0.5, 0.3571], ["H", 0.0, 0.8333, 0.3571], ["H", 0.0, 0.3333, 0.3571], ["Si", 0.9985, 0.4984, 0.0012], ["Si", 0.1633, 0.8282, 0.9994], ["Si", 0.0005, 0.9995, 0.0006], ["Si", 0.1612, 0.332, 0.9999], ["Si", 0.3318, 0.664, 0.9992], ["Si", 0.3348, 0.1665, 0.0012], ["Si", 0.4976, 0.4991, 0.9989], ["Si", 0.669, 0.8339, 0.9995], ["Si", 0.4974, 0.9962, 0.9999], ["Si", 0.6635, 0.3271, 0.999], ["Si", 0.8326, 0.6653, 0.9984], ["Si", 0.8303, 0.1638, 0.0011], ["C", 0.1659, 0.6647, 0.0145], ["C", 0.3305, 0.996, 0.014], ["C", 0.1664, 0.1671, 0.0141], ["C", 0.3304, 0.4974, 0.0139], ["C", 0.4997, 0.8308, 0.0136], ["C", 0.5012, 0.334, 0.0143], ["C", 0.6665, 0.6656, 0.0134], ["C", 0.8339, 0.9996, 0.0146], ["C", 0.6638, 0.1629, 0.0144], ["C", 0.8302, 0.4977, 0.0133], ["C", 0.9985, 0.831, 0.0137], ["C", 0.9962, 0.331, 0.0148], ["Si", 0.1669, 0.6665, 0.0576], ["Si", 0.3327, 0.999, 0.0574], ["Si", 0.1667, 0.1671, 0.0575], ["Si", 0.3329, 0.4996, 0.0572], ["Si", 0.4999, 0.8327, 0.0572], ["Si", 0.5006, 0.3339, 0.0574], ["Si", 0.6668, 0.6664, 0.057], ["Si", 0.8333, 0.9998, 0.0577], ["Si", 0.6659, 0.1661, 0.0576], ["Si", 0.8323, 0.4997, 0.0572], ["Si", 0.9996, 0.8327, 0.0573], ["Si", 0.9995, 0.333, 0.0579], ["C", 0.1667, 0.5, 0.0718], ["C", 0.3333, 0.8333, 0.0718], ["C", 0.1667, 1.0, 0.0718], ["C", 0.3333, 0.3333, 0.0718], ["C", 0.5, 0.6667, 0.0718], ["C", 0.5, 0.1667, 0.0718], ["C", 0.6667, 0.5, 0.0718], ["C", 0.8333, 0.8333, 0.0718], ["C", 0.6667, 1.0, 0.0718], ["C", 0.8333, 0.3333, 0.0718], ["C", 0.0, 0.6667, 0.0718], ["C", 0.0, 0.1667, 0.0718], ["Si", 0.1667, 0.5, 0.115], ["Si", 0.3333, 0.8333, 0.115], ["Si", 0.1667, 1.0, 0.115], ["Si", 0.3333, 0.3333, 0.115], ["Si", 0.5, 0.6667, 0.115], ["Si", 0.5, 0.1667, 0.115], ["Si", 0.6667, 0.5, 0.115], ["Si", 0.8333, 0.8333, 0.115], ["Si", 0.6667, 1.0, 0.115], ["Si", 0.8333, 0.3333, 0.115], ["Si", 0.0, 0.6667, 0.115], ["Si", 0.0, 0.1667, 0.115], ["C", 0.1667, 0.6667, 0.1294], ["C", 0.3333, 0.0, 0.1294], ["C", 0.1667, 0.1667, 0.1294], ["C", 0.3333, 0.5, 0.1294], ["C", 0.5, 0.8333, 0.1294], ["C", 0.5, 0.3333, 0.1294], ["C", 0.6667, 0.6667, 0.1294], ["C", 0.8333, 0.0, 0.1294], ["C", 0.6667, 0.1667, 0.1294], ["C", 0.8333, 0.5, 0.1294], ["C", 0.0, 0.8333, 0.1294], ["C", 0.0, 0.3333, 0.1294], ["Si", 0.1667, 0.6667, 0.1726], ["Si", 0.3333, 0.0, 0.1726], ["Si", 0.1667, 0.1667, 0.1726], ["Si", 0.3333, 0.5, 0.1726], ["Si", 0.5, 0.8333, 0.1726], ["Si", 0.5, 0.3333, 0.1726], ["Si", 0.6667, 0.6667, 0.1726], ["Si", 0.8333, 0.0, 0.1726], ["Si", 0.6667, 0.1667, 0.1726], ["Si", 0.8333, 0.5, 0.1726], ["Si", 0.0, 0.8333, 0.1726], ["Si", 0.0, 0.3333, 0.1726], ["C", 1.0, 0.5, 0.1868], ["C", 0.1667, 0.8333, 0.1868], ["C", 0.0, 0.0, 0.1868], ["C", 0.1667, 0.3333, 0.1868], ["C", 0.3333, 0.6667, 0.1868], ["C", 0.3333, 0.1667, 0.1868], ["C", 0.5, 0.5, 0.1868], ["C", 0.6667, 0.8333, 0.1868], ["C", 0.5, 1.0, 0.1868], ["C", 0.6667, 0.3333, 0.1868], ["C", 0.8333, 0.6667, 0.1868], ["C", 0.8333, 0.1667, 0.1868], ["Si", 1.0, 0.5, 0.2301], ["Si", 0.1667, 0.8333, 0.2301], ["Si", 0.0, 0.0, 0.2301], ["Si", 0.1667, 0.3333, 0.2301], ["Si", 0.3333, 0.6667, 0.2301], ["Si", 0.3333, 0.1667, 0.2301], ["Si", 0.5, 0.5, 0.2301], ["Si", 0.6667, 0.8333, 0.2301], ["Si", 0.5, 1.0, 0.2301], ["Si", 0.6667, 0.3333, 0.2301], ["Si", 0.8333, 0.6667, 0.2301], ["Si", 0.8333, 0.1667, 0.2301], ["C", 0.1667, 0.6667, 0.2445], ["C", 0.3333, 0.0, 0.2445], ["C", 0.1667, 0.1667, 0.2445], ["C", 0.3333, 0.5, 0.2445], ["C", 0.5, 0.8333, 0.2445], ["C", 0.5, 0.3333, 0.2445], ["C", 0.6667, 0.6667, 0.2445], ["C", 0.8333, 0.0, 0.2445], ["C", 0.6667, 0.1667, 0.2445], ["C", 0.8333, 0.5, 0.2445], ["C", 0.0, 0.8333, 0.2445], ["C", 0.0, 0.3333, 0.2445], ["H", 0.1667, 0.6667, 0.2689], ["H", 0.3333, 0.0, 0.2689], ["H", 0.1667, 0.1667, 0.2689], ["H", 0.3333, 0.5, 0.2689], ["H", 0.5, 0.8333, 0.2689], ["H", 0.5, 0.3333, 0.2689], ["H", 0.6667, 0.6667, 0.2689], ["H", 0.8333, 0.0, 0.2689], ["H", 0.6667, 0.1667, 0.2689], ["H", 0.8333, 0.5, 0.2689], ["H", 0.0, 0.8333, 0.2689], ["H", 0.0, 0.3333, 0.2689], ["Sc", 0.9737, 0.3362, 0.9337], ["Sc", 0.1688, 0.9705, 0.8257], ["O", 0.6646, 0.3383, 0.6647], ["O", 0.1804, 0.0222, 0.7204], ["Sc", 0.6383, 0.1319, 0.9307], ["O", 0.4988, 0.5073, 0.6646], ["O", 0.0488, 0.4791, 0.8456], ["O", 0.3244, 0.9194, 0.8398], ["Sc", 0.182, 0.0698, 0.933], ["Sc", 0.8281, 0.9998, 0.6917], ["Sc", 0.8537, 0.0034, 0.933], ["O", 0.3433, 0.4491, 0.7872], ["Sc", 0.1848, 0.2387, 0.876], ["Sc", 0.2261, 0.5693, 0.8738], ["Sc", 0.46, 0.5562, 0.8244], ["O", 0.5559, 0.2246, 0.9021], ["N", 0.9617, 0.8255, 0.8386], ["O", 0.1551, 0.8123, 0.9617], ["Sc", 0.9819, 0.8125, 0.6892], ["O", 0.2245, 0.6498, 0.7847], ["O", 0.0157, 0.6811, 0.7165], ["O", 0.6894, 0.8441, 0.9621], ["O", 0.2692, 0.124, 0.8577], ["O", 0.2637, 0.9654, 0.9117], ["Sc", 0.7046, 0.7491, 0.7522], ["O", 0.3426, 0.1692, 0.9641], ["O", 0.0266, 0.0554, 0.9032], ["O", 0.1667, 0.668, 0.9074], ["O", 0.1178, 0.3783, 0.8989], ["O", 0.4942, 0.9903, 0.9621], ["O", 0.9956, 0.4958, 0.9633], ["O", 0.8562, 0.8662, 0.7182], ["Sc", 0.7567, 0.019, 0.8087], ["O", 0.159, 0.3252, 0.664], ["O", 0.1426, 0.3363, 0.9622], ["O", 0.6816, 0.4779, 0.8379], ["O", 0.695, 0.0373, 0.7216], ["N", 0.4906, 0.6896, 0.7355], ["O", 0.6276, 0.6236, 0.7923], ["Sc", 0.8743, 0.1978, 0.7518], ["O", 0.8996, 0.7548, 0.7688], ["Sc", 0.8561, 0.5492, 0.7419], ["Sc", 0.3168, 0.4811, 0.9353], ["Sc", 0.5591, 0.8146, 0.88], ["O", 0.0627, 0.3465, 0.7767], ["O", 0.8271, 0.1612, 0.9628], ["O", 0.3859, 0.9612, 0.7731], ["Sc", 0.1555, 0.2585, 0.8062], ["N", 0.9885, 0.1547, 0.8421], ["O", 0.5156, 0.2849, 0.7817], ["Sc", 0.5041, 0.3361, 0.9349], ["Sc", 0.9887, 0.6274, 0.932], ["O", 0.3278, 0.662, 0.9617], ["O", 0.8472, 0.3388, 0.7218], ["Sc", 0.3938, 0.0496, 0.8772], ["N", 0.1671, 0.8406, 0.6652], ["O", 0.8633, 0.0086, 0.7721], ["O", 0.7015, 0.8917, 0.846], ["Sc", 0.0403, 0.4928, 0.8014], ["Sc", 0.5428, 0.3863, 0.696], ["Sc", 0.0117, 0.3561, 0.6911], ["Sc", 0.7111, 0.4071, 0.8786], ["O", 0.8831, 0.4378, 0.9064], ["N", 0.6669, 0.5351, 0.7292], ["O", 0.5129, 0.028, 0.6637], ["O", 0.7416, 0.8356, 0.9034], ["O", 0.5017, 0.178, 0.7162], ["Sc", 0.682, 0.3149, 0.8086], ["Sc", 0.3264, 0.8268, 0.9328], ["N", 0.4947, 0.5026, 0.9597], ["O", 0.4035, 0.6968, 0.8434], ["O", 0.9993, 0.0058, 0.6647], ["O", 0.8297, 0.6728, 0.6627], ["O", 0.3603, 0.3362, 0.7244], ["Sc", 0.3801, 0.8263, 0.8077], ["O", 0.1714, 0.5082, 0.7155], ["O", 0.8218, 0.154, 0.9074], ["O", 0.3367, 0.6704, 0.6629], ["Sc", 0.5035, 0.4447, 0.7614], ["O", 0.5686, 0.8714, 0.7885], ["Sc", 0.824, 0.6612, 0.8118], ["O", 0.6531, 0.3046, 0.9615], ["Sc", 0.3548, 0.1147, 0.7579], ["O", 0.285, 0.4004, 0.8451], ["O", 0.018, 0.5082, 0.6629], ["O", 0.4166, 0.6302, 0.9023], ["Sc", 0.6686, 0.6667, 0.9352], ["O", 0.8609, 0.4978, 0.7893], ["Sc", 0.6705, 0.1859, 0.6944], ["Sc", 0.4912, 0.6698, 0.6887], ["O", 0.838, 0.666, 0.9601], ["O", 0.6515, 0.5115, 0.908], ["Sc", 0.2777, 0.5412, 0.7537], ["O", 0.3096, 0.2868, 0.9151], ["O", 0.3489, 0.8487, 0.7134], ["O", 0.003, 0.1777, 0.7158], ["O", 0.5034, 0.946, 0.9016], ["Sc", 0.8962, 0.9396, 0.8642], ["Sc", 0.1792, 0.6815, 0.6924], ["Sc", 0.9147, 0.2763, 0.8658], ["O", 0.0056, 0.0047, 0.9629], ["Sc", 0.5036, 0.8985, 0.7445], ["O", 0.7267, 0.2521, 0.8496], ["Sc", 0.0174, 0.9656, 0.7557], ["Sc", 0.192, 0.2003, 0.6969], ["N", 0.1804, 0.0924, 0.7863], ["Sc", 0.3372, 0.0042, 0.6896], ["O", 0.755, 0.1899, 0.7883], ["O", 0.833, 0.1758, 0.6645], ["O", 0.3331, 0.1808, 0.6649], ["O", 0.6604, 0.8368, 0.6647]]}, "structure_after_r2scan": {"lattice_angstrom": [[9.228, 5.328, 0.0], [-9.228, 5.328, 0.0], [0.0, 0.0, 43.777]], "sites_fractional": [["Si", 0.0034, 0.5061, 0.6259], ["Si", 0.1665, 0.8364, 0.6268], ["Si", 0.0009, 0.0023, 0.6265], ["Si", 0.1666, 0.3349, 0.6262], ["Si", 0.3324, 0.6702, 0.6254], ["Si", 0.3339, 0.1717, 0.6265], ["Si", 0.5003, 0.5029, 0.6256], ["Si", 0.6658, 0.8357, 0.6263], ["Si", 0.5027, 0.0066, 0.6264], ["Si", 0.6684, 0.3378, 0.6267], ["Si", 0.8327, 0.6694, 0.6262], ["Si", 0.8336, 0.1714, 0.626], ["C", 0.1678, 0.6708, 0.6112], ["C", 0.3348, 0.0048, 0.6124], ["C", 0.1668, 0.1687, 0.612], ["C", 0.333, 0.5021, 0.612], ["C", 0.5006, 0.8376, 0.6122], ["C", 0.5011, 0.3366, 0.6122], ["C", 0.6658, 0.6695, 0.6117], ["C", 0.8336, 0.0031, 0.6128], ["C", 0.6686, 0.1715, 0.6118], ["C", 0.8344, 0.5028, 0.6122], ["C", 0.9999, 0.8365, 0.6117], ["C", 0.0007, 0.3363, 0.612], ["Si", 0.1668, 0.6675, 0.5685], ["Si", 0.3334, 0.0007, 0.569], ["Si", 0.1666, 0.1665, 0.5687], ["Si", 0.333, 0.5001, 0.5686], ["Si", 0.5, 0.8341, 0.5687], ["Si", 0.5002, 0.3337, 0.5687], ["Si", 0.6664, 0.6672, 0.5686], ["Si", 0.8333, 0.0002, 0.5689], ["Si", 0.6671, 0.1676, 0.5686], ["Si", 0.8335, 0.5003, 0.5689], ["Si", 0.0001, 0.8339, 0.5688], ["Si", 1.0, 0.3337, 0.5687], ["C", 0.1667, 0.5, 0.5542], ["C", 0.3333, 0.8333, 0.5542], ["C", 0.1667, 1.0, 0.5542], ["C", 0.3333, 0.3333, 0.5542], ["C", 0.5, 0.6667, 0.5542], ["C", 0.5, 0.1667, 0.5542], ["C", 0.6667, 0.5, 0.5542], ["C", 0.8333, 0.8333, 0.5542], ["C", 0.6667, 1.0, 0.5542], ["C", 0.8333, 0.3333, 0.5542], ["C", 0.0, 0.6667, 0.5542], ["C", 0.0, 0.1667, 0.5542], ["Si", 0.1667, 0.5, 0.511], ["Si", 0.3333, 0.8333, 0.511], ["Si", 0.1667, 1.0, 0.511], ["Si", 0.3333, 0.3333, 0.511], ["Si", 0.5, 0.6667, 0.511], ["Si", 0.5, 0.1667, 0.511], ["Si", 0.6667, 0.5, 0.511], ["Si", 0.8333, 0.8333, 0.511], ["Si", 0.6667, 1.0, 0.511], ["Si", 0.8333, 0.3333, 0.511], ["Si", 0.0, 0.6667, 0.511], ["Si", 0.0, 0.1667, 0.511], ["C", 0.1667, 0.6667, 0.4966], ["C", 0.3333, 0.0, 0.4966], ["C", 0.1667, 0.1667, 0.4966], ["C", 0.3333, 0.5, 0.4966], ["C", 0.5, 0.8333, 0.4966], ["C", 0.5, 0.3333, 0.4966], ["C", 0.6667, 0.6667, 0.4966], ["C", 0.8333, 0.0, 0.4966], ["C", 0.6667, 0.1667, 0.4966], ["C", 0.8333, 0.5, 0.4966], ["C", 0.0, 0.8333, 0.4966], ["C", 0.0, 0.3333, 0.4966], ["Si", 0.1667, 0.6667, 0.4534], ["Si", 0.3333, 0.0, 0.4534], ["Si", 0.1667, 0.1667, 0.4534], ["Si", 0.3333, 0.5, 0.4534], ["Si", 0.5, 0.8333, 0.4534], ["Si", 0.5, 0.3333, 0.4534], ["Si", 0.6667, 0.6667, 0.4534], ["Si", 0.8333, 0.0, 0.4534], ["Si", 0.6667, 0.1667, 0.4534], ["Si", 0.8333, 0.5, 0.4534], ["Si", 0.0, 0.8333, 0.4534], ["Si", 0.0, 0.3333, 0.4534], ["C", 1.0, 0.5, 0.4392], ["C", 0.1667, 0.8333, 0.4392], ["C", 0.0, 0.0, 0.4392], ["C", 0.1667, 0.3333, 0.4392], ["C", 0.3333, 0.6667, 0.4392], ["C", 0.3333, 0.1667, 0.4392], ["C", 0.5, 0.5, 0.4392], ["C", 0.6667, 0.8333, 0.4392], ["C", 0.5, 1.0, 0.4392], ["C", 0.6667, 0.3333, 0.4392], ["C", 0.8333, 0.6667, 0.4392], ["C", 0.8333, 0.1667, 0.4392], ["Si", 1.0, 0.5, 0.3959], ["Si", 0.1667, 0.8333, 0.3959], ["Si", 0.0, 0.0, 0.3959], ["Si", 0.1667, 0.3333, 0.3959], ["Si", 0.3333, 0.6667, 0.3959], ["Si", 0.3333, 0.1667, 0.3959], ["Si", 0.5, 0.5, 0.3959], ["Si", 0.6667, 0.8333, 0.3959], ["Si", 0.5, 1.0, 0.3959], ["Si", 0.6667, 0.3333, 0.3959], ["Si", 0.8333, 0.6667, 0.3959], ["Si", 0.8333, 0.1667, 0.3959], ["C", 0.1667, 0.6667, 0.3815], ["C", 0.3333, 0.0, 0.3815], ["C", 0.1667, 0.1667, 0.3815], ["C", 0.3333, 0.5, 0.3815], ["C", 0.5, 0.8333, 0.3815], ["C", 0.5, 0.3333, 0.3815], ["C", 0.6667, 0.6667, 0.3815], ["C", 0.8333, 0.0, 0.3815], ["C", 0.6667, 0.1667, 0.3815], ["C", 0.8333, 0.5, 0.3815], ["C", 0.0, 0.8333, 0.3815], ["C", 0.0, 0.3333, 0.3815], ["H", 0.1667, 0.6667, 0.3571], ["H", 0.3333, 0.0, 0.3571], ["H", 0.1667, 0.1667, 0.3571], ["H", 0.3333, 0.5, 0.3571], ["H", 0.5, 0.8333, 0.3571], ["H", 0.5, 0.3333, 0.3571], ["H", 0.6667, 0.6667, 0.3571], ["H", 0.8333, 0.0, 0.3571], ["H", 0.6667, 0.1667, 0.3571], ["H", 0.8333, 0.5, 0.3571], ["H", 0.0, 0.8333, 0.3571], ["H", 0.0, 0.3333, 0.3571], ["Si", 0.9988, 0.4966, 0.001], ["Si", 0.1641, 0.8265, 0.9991], ["Si", 0.0013, 0.9978, 0.0005], ["Si", 0.1614, 0.3299, 0.0], ["Si", 0.3324, 0.6615, 0.9995], ["Si", 0.3349, 0.1636, 0.0012], ["Si", 0.4979, 0.4959, 0.9989], ["Si", 0.6694, 0.8318, 0.9992], ["Si", 0.4976, 0.994, 0.9999], ["Si", 0.6641, 0.3246, 0.9989], ["Si", 0.8337, 0.6634, 0.9981], ["Si", 0.8307, 0.1618, 0.0009], ["C", 0.1662, 0.6629, 0.0143], ["C", 0.331, 0.994, 0.0141], ["C", 0.1669, 0.1654, 0.0141], ["C", 0.3309, 0.4953, 0.014], ["C", 0.5004, 0.8291, 0.0136], ["C", 0.5014, 0.3311, 0.0142], ["C", 0.6671, 0.6638, 0.0131], ["C", 0.8344, 0.9977, 0.0144], ["C", 0.6643, 0.1608, 0.0144], ["C", 0.8307, 0.4958, 0.0132], ["C", 0.9992, 0.8295, 0.0135], ["C", 0.9964, 0.3295, 0.0148], ["Si", 0.1668, 0.6663, 0.0574], ["Si", 0.3327, 0.9984, 0.0573], ["Si", 0.1668, 0.1668, 0.0574], ["Si", 0.3329, 0.4991, 0.0572], ["Si", 0.5002, 0.8324, 0.0571], ["Si", 0.5007, 0.3334, 0.0573], ["Si", 0.6669, 0.6661, 0.0568], ["Si", 0.8333, 0.9995, 0.0575], ["Si", 0.666, 0.1656, 0.0575], ["Si", 0.8323, 0.4993, 0.057], ["Si", 0.9997, 0.8323, 0.0571], ["Si", 0.9993, 0.3327, 0.0577], ["C", 0.1667, 0.5, 0.0718], ["C", 0.3333, 0.8333, 0.0718], ["C", 0.1667, 1.0, 0.0718], ["C", 0.3333, 0.3333, 0.0718], ["C", 0.5, 0.6667, 0.0718], ["C", 0.5, 0.1667, 0.0718], ["C", 0.6667, 0.5, 0.0718], ["C", 0.8333, 0.8333, 0.0718], ["C", 0.6667, 1.0, 0.0718], ["C", 0.8333, 0.3333, 0.0718], ["C", 0.0, 0.6667, 0.0718], ["C", 0.0, 0.1667, 0.0718], ["Si", 0.1667, 0.5, 0.115], ["Si", 0.3333, 0.8333, 0.115], ["Si", 0.1667, 1.0, 0.115], ["Si", 0.3333, 0.3333, 0.115], ["Si", 0.5, 0.6667, 0.115], ["Si", 0.5, 0.1667, 0.115], ["Si", 0.6667, 0.5, 0.115], ["Si", 0.8333, 0.8333, 0.115], ["Si", 0.6667, 1.0, 0.115], ["Si", 0.8333, 0.3333, 0.115], ["Si", 0.0, 0.6667, 0.115], ["Si", 0.0, 0.1667, 0.115], ["C", 0.1667, 0.6667, 0.1294], ["C", 0.3333, 0.0, 0.1294], ["C", 0.1667, 0.1667, 0.1294], ["C", 0.3333, 0.5, 0.1294], ["C", 0.5, 0.8333, 0.1294], ["C", 0.5, 0.3333, 0.1294], ["C", 0.6667, 0.6667, 0.1294], ["C", 0.8333, 0.0, 0.1294], ["C", 0.6667, 0.1667, 0.1294], ["C", 0.8333, 0.5, 0.1294], ["C", 0.0, 0.8333, 0.1294], ["C", 0.0, 0.3333, 0.1294], ["Si", 0.1667, 0.6667, 0.1726], ["Si", 0.3333, 0.0, 0.1726], ["Si", 0.1667, 0.1667, 0.1726], ["Si", 0.3333, 0.5, 0.1726], ["Si", 0.5, 0.8333, 0.1726], ["Si", 0.5, 0.3333, 0.1726], ["Si", 0.6667, 0.6667, 0.1726], ["Si", 0.8333, 0.0, 0.1726], ["Si", 0.6667, 0.1667, 0.1726], ["Si", 0.8333, 0.5, 0.1726], ["Si", 0.0, 0.8333, 0.1726], ["Si", 0.0, 0.3333, 0.1726], ["C", 1.0, 0.5, 0.1868], ["C", 0.1667, 0.8333, 0.1868], ["C", 0.0, 0.0, 0.1868], ["C", 0.1667, 0.3333, 0.1868], ["C", 0.3333, 0.6667, 0.1868], ["C", 0.3333, 0.1667, 0.1868], ["C", 0.5, 0.5, 0.1868], ["C", 0.6667, 0.8333, 0.1868], ["C", 0.5, 1.0, 0.1868], ["C", 0.6667, 0.3333, 0.1868], ["C", 0.8333, 0.6667, 0.1868], ["C", 0.8333, 0.1667, 0.1868], ["Si", 1.0, 0.5, 0.2301], ["Si", 0.1667, 0.8333, 0.2301], ["Si", 0.0, 0.0, 0.2301], ["Si", 0.1667, 0.3333, 0.2301], ["Si", 0.3333, 0.6667, 0.2301], ["Si", 0.3333, 0.1667, 0.2301], ["Si", 0.5, 0.5, 0.2301], ["Si", 0.6667, 0.8333, 0.2301], ["Si", 0.5, 1.0, 0.2301], ["Si", 0.6667, 0.3333, 0.2301], ["Si", 0.8333, 0.6667, 0.2301], ["Si", 0.8333, 0.1667, 0.2301], ["C", 0.1667, 0.6667, 0.2445], ["C", 0.3333, 0.0, 0.2445], ["C", 0.1667, 0.1667, 0.2445], ["C", 0.3333, 0.5, 0.2445], ["C", 0.5, 0.8333, 0.2445], ["C", 0.5, 0.3333, 0.2445], ["C", 0.6667, 0.6667, 0.2445], ["C", 0.8333, 0.0, 0.2445], ["C", 0.6667, 0.1667, 0.2445], ["C", 0.8333, 0.5, 0.2445], ["C", 0.0, 0.8333, 0.2445], ["C", 0.0, 0.3333, 0.2445], ["H", 0.1667, 0.6667, 0.2689], ["H", 0.3333, 0.0, 0.2689], ["H", 0.1667, 0.1667, 0.2689], ["H", 0.3333, 0.5, 0.2689], ["H", 0.5, 0.8333, 0.2689], ["H", 0.5, 0.3333, 0.2689], ["H", 0.6667, 0.6667, 0.2689], ["H", 0.8333, 0.0, 0.2689], ["H", 0.6667, 0.1667, 0.2689], ["H", 0.8333, 0.5, 0.2689], ["H", 0.0, 0.8333, 0.2689], ["H", 0.0, 0.3333, 0.2689], ["Sc", 0.977, 0.3337, 0.9335], ["Sc", 0.1785, 0.9459, 0.8262], ["O", 0.6631, 0.3351, 0.6645], ["O", 0.1787, 0.018, 0.7196], ["Sc", 0.6417, 0.1256, 0.9312], ["O", 0.4993, 0.5046, 0.6637], ["O", 0.0647, 0.4725, 0.8448], ["O", 0.3393, 0.8975, 0.8401], ["Sc", 0.1836, 0.0553, 0.9334], ["Sc", 0.828, 0.9984, 0.692], ["Sc", 0.8568, 0.9975, 0.9327], ["O", 0.3374, 0.4117, 0.7885], ["Sc", 0.1899, 0.2226, 0.8758], ["Sc", 0.2432, 0.5526, 0.8726], ["Sc", 0.4692, 0.5146, 0.8263], ["O", 0.5593, 0.2165, 0.9017], ["N", 0.962, 0.8136, 0.8381], ["O", 0.1579, 0.8123, 0.9613], ["Sc", 0.9813, 0.8113, 0.6894], ["O", 0.2554, 0.646, 0.7856], ["O", 0.0154, 0.6829, 0.7178], ["O", 0.6901, 0.8402, 0.9616], ["O", 0.2735, 0.1056, 0.8565], ["O", 0.268, 0.9544, 0.911], ["Sc", 0.6929, 0.7206, 0.7507], ["O", 0.3425, 0.1624, 0.9642], ["O", 0.0287, 0.04, 0.9027], ["O", 0.1731, 0.6544, 0.9081], ["O", 0.1185, 0.3657, 0.8987], ["O", 0.4949, 0.9864, 0.9622], ["O", 0.9961, 0.4931, 0.9631], ["O", 0.8552, 0.8664, 0.7198], ["Sc", 0.7843, 0.0223, 0.8084], ["O", 0.1598, 0.3256, 0.6638], ["O", 0.1429, 0.3334, 0.9624], ["O", 0.6598, 0.4666, 0.8378], ["O", 0.6999, 0.0389, 0.7219], ["N", 0.4879, 0.6796, 0.7333], ["O", 0.619, 0.597, 0.7903], ["Sc", 0.8845, 0.2051, 0.7515], ["O", 0.8904, 0.7431, 0.7693], ["Sc", 0.8558, 0.5368, 0.7416], ["Sc", 0.3176, 0.4741, 0.9358], ["Sc", 0.5672, 0.8068, 0.8801], ["O", 0.0714, 0.3552, 0.7751], ["O", 0.8278, 0.158, 0.9626], ["O", 0.4148, 0.9501, 0.7761], ["Sc", 0.133, 0.2178, 0.8012], ["N", 0.995, 0.1463, 0.8413], ["O", 0.5227, 0.2634, 0.7807], ["Sc", 0.5036, 0.3272, 0.935], ["Sc", 0.9951, 0.625, 0.9312], ["O", 0.3297, 0.6563, 0.9621], ["O", 0.8478, 0.3408, 0.7218], ["Sc", 0.4012, 0.0357, 0.8771], ["N", 0.1663, 0.8379, 0.6655], ["O", 0.936, 0.0635, 0.7757], ["O", 0.7105, 0.9057, 0.8467], ["Sc", 0.0608, 0.501, 0.8013], ["Sc", 0.5371, 0.3802, 0.6951], ["Sc", 0.0146, 0.3585, 0.6904], ["Sc", 0.7116, 0.401, 0.8789], ["O", 0.8864, 0.4347, 0.9059], ["N", 0.6644, 0.5218, 0.7293], ["O", 0.5127, 0.0259, 0.6638], ["O", 0.747, 0.827, 0.9028], ["O", 0.5005, 0.1788, 0.716], ["Sc", 0.6906, 0.3061, 0.8083], ["Sc", 0.3309, 0.8175, 0.9329], ["N", 0.4945, 0.4945, 0.9598], ["O", 0.4309, 0.6784, 0.843], ["O", 0.9988, 0.0039, 0.6648], ["O", 0.8292, 0.673, 0.6629], ["O", 0.3548, 0.3419, 0.7233], ["Sc", 0.4176, 0.8136, 0.8091], ["O", 0.169, 0.5077, 0.7165], ["O", 0.828, 0.1499, 0.9073], ["O", 0.335, 0.6711, 0.6631], ["Sc", 0.4972, 0.4151, 0.7616], ["O", 0.6116, 0.8658, 0.7843], ["Sc", 0.8194, 0.6486, 0.8112], ["O", 0.6535, 0.3001, 0.9614], ["Sc", 0.3634, 0.0844, 0.7587], ["O", 0.2944, 0.3971, 0.8504], ["O", 0.0192, 0.5111, 0.6632], ["O", 0.4258, 0.6239, 0.9036], ["Sc", 0.6676, 0.659, 0.9353], ["O", 0.869, 0.4936, 0.7904], ["Sc", 0.6706, 0.1846, 0.6944], ["Sc", 0.4901, 0.6646, 0.6872], ["O", 0.8394, 0.6629, 0.9598], ["O", 0.6511, 0.5031, 0.9083], ["Sc", 0.2824, 0.52, 0.7533], ["O", 0.3087, 0.2728, 0.9152], ["O", 0.3484, 0.8579, 0.7157], ["O", 0.0023, 0.1801, 0.7145], ["O", 0.5098, 0.9375, 0.9021], ["Sc", 0.9002, 0.9317, 0.8642], ["Sc", 0.1825, 0.6843, 0.6943], ["Sc", 0.9259, 0.2742, 0.8659], ["O", 0.008, 0.0034, 0.9628], ["Sc", 0.5134, 0.8869, 0.7441], ["O", 0.7407, 0.2589, 0.8497], ["Sc", 0.0224, 0.9495, 0.7559], ["Sc", 0.1887, 0.1963, 0.6965], ["N", 0.1924, 0.0615, 0.7864], ["Sc", 0.3371, 0.005, 0.6891], ["O", 0.7637, 0.1829, 0.7889], ["O", 0.8322, 0.175, 0.6645], ["O", 0.334, 0.1815, 0.6647], ["O", 0.6615, 0.8359, 0.6645]]}, "definitions": "The barrier for holes is the channel's valence edge less the insulator's, and that for electrons is the insulator's conduction edge less the channel's. By our own rule, the glass's valence edge passes over one filled level for every 20 anions, which in oxides usually puts it 0.2 to 0.7 eV under the highest, and with nitrogen can put it further. Its conduction edge passes over up to as many empty levels that are spread over fewer than ten atoms.", "run_times": ["r²SCAN and HSE06 on the channel's crystal (8 atoms): 8 s on 16 vCPUs (Intel Xeon).", "melt, quench and vibrations of the glass with PET-MAD, 6 runs (107 atoms): 2,250 to 2,379 s each on 4 vCPUs (AMD EPYC).", "r²SCAN relaxation of the glass in the DFT code, 6 runs (107 atoms): 133 to 619 s each on 16 vCPUs (AMD EPYC, Intel Xeon).", "levels of the glass in the DFT code, once with HSE06 and twice with dielectric-dependent PBE0, 6 runs (107 atoms): 190 to 621 s each on 16 vCPUs (AMD EPYC, Intel Xeon).", "melt and quench of the insulator on the channel with PET-MAD, 10 runs (279 atoms): 700 to 2,378 s each on 16 vCPUs (AMD EPYC, Intel Xeon).", "r²SCAN relaxation of the stack in the DFT code, 10 runs (375 atoms): 166 to 859 s each on 16 vCPUs (AMD EPYC, Intel Xeon)."]}